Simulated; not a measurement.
{"formula": "Ta7Ir6B8", "space_group": "P6/m", "property": "Raman spectrum", "method": {"name": "harmonic modes at Γ, from force constants by perturbation theory in r²SCAN", "program": "The DFT code, with our own scripts for the modes and their symmetries", "known_error": "In our tests on 8 metals, half of 23 measured Raman lines were met within 2.1%, but three were 13 to 15% off."}, "notes": ["Only a few kinds of bond are examined in naming a mode's motion, so it may also stretch others.", "The lines' areas aren't calculated.", "The k-points can move a metal's low modes far: in our tests a denser mesh raised one by half in one metal, and made a large imaginary one real in another.", "The values leave out spin–orbit coupling."], "caution": "Some of these results are doubtful; see the notes after them.", "structure": {"cell": {"a": 9.228, "c": 3.384}, "sites": [["Ta", "1a", 0, 0, 0], ["Ta", "6j", 0.0818, 0.3607, 0], ["Ir", "6k", 0.1542, 0.6407, 0.5], ["B", "2c", "1/3", "2/3", 0], ["B", "6k", 0.0683, 0.8428, 0.5]], "relaxed_in": "r²SCAN", "starting_structure": "a calculated one from the Materials Cloud three-dimensional crystals database, as copied in the data set Massive Atomic Diversity"}, "values": {"lines_allowed_by_symmetry": 16, "strongest_line_cm-1": null, "strongest_line_percent_of_area": null, "strongest_line_efficiency_1e-9_per_cm_per_sr": null, "total_efficiency_1e-9_per_cm_per_sr": null, "lines": [{"frequency_cm-1": 74, "symmetry": "E1g", "kinetic_energy_and_motion": "Ir 91%"}, {"frequency_cm-1": 119, "symmetry": "Ag", "kinetic_energy_and_motion": "Ta 82%, Ir 17%"}, {"frequency_cm-1": 122, "symmetry": "E2g", "kinetic_energy_and_motion": "Ir 64%, Ta 34%"}, {"frequency_cm-1": 129, "symmetry": "E1g", "kinetic_energy_and_motion": "Ta 89%"}, {"frequency_cm-1": 145, "symmetry": "E2g", "kinetic_energy_and_motion": "Ta 76%, Ir 22%"}, {"frequency_cm-1": 157, "symmetry": "Ag", "kinetic_energy_and_motion": "Ta 61%, Ir 39%"}, {"frequency_cm-1": 166, "symmetry": "E2g", "kinetic_energy_and_motion": "Ta 71%, Ir 27%"}, {"frequency_cm-1": 170, "symmetry": "Ag", "kinetic_energy_and_motion": "Ir 58%, Ta 42%"}, {"frequency_cm-1": 206, "symmetry": "E2g", "kinetic_energy_and_motion": "Ir 85%"}, {"frequency_cm-1": 221, "symmetry": "Ag", "kinetic_energy_and_motion": "Ir 86%"}, {"frequency_cm-1": 380, "symmetry": "E2g", "kinetic_energy_and_motion": "B 96%; stretches Ta–B and Ir–B"}, {"frequency_cm-1": 492, "symmetry": "E2g", "kinetic_energy_and_motion": "B 99%; bends B₆ groups"}, {"frequency_cm-1": 527, "symmetry": "Ag", "kinetic_energy_and_motion": "B 99%; turns B₆ groups"}, {"frequency_cm-1": 546, "symmetry": "E1g", "kinetic_energy_and_motion": "B 98%; turns B₆ groups"}, {"frequency_cm-1": 568, "symmetry": "Ag", "kinetic_energy_and_motion": "B 100%; stretches B–B symmetrically"}, {"frequency_cm-1": 665, "symmetry": "E2g", "kinetic_energy_and_motion": "B 99%; stretches B–B"}], "optical_modes_by_where_symmetry_allows_them": {"Raman": "6Ag + 3E1g + 7E2g", "infrared": "4Au + 7E1u", "neither Raman nor infrared": "4Bg + 6Bu + 3E2u"}}, "ground_state": {"method": "r²SCAN", "program": "dft", "energy_above_hull_meV_per_atom": 68, "magnetic_order": "none"}, "notes_on_the_results": {"notes": ["In r²SCAN the crystal has no gap, so any laser would be in resonance.", "Its harmonic spectrum, by frozen waves, has a mode of 110i cm⁻¹ at L, so the crystal may distort at 0 K, and all of this is for the undistorted structure."]}, "run_times": {"this_property": ["r²SCAN DFPT Γ-point phonons with their ground state (21 atoms, 540 k-points): 99 min on 16 vCPUs (Intel Xeon)."]}}